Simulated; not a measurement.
{"formula": "C21H15FO2S", "space_group": "P2_1", "property": "electric field gradients and quadrupole couplings", "method": {"name": "r²SCAN+rVV10", "program": "dft", "known_error": "In our tests on 74 crystals, 83 quadrupole couplings of various elements lay typically 10% from the measured ones, and within 25% four times in five, though small ones can be far off."}, "notes": ["The gradients are for atoms at rest. Vzz is the tensor's principal value of largest size. A coupling is the size of eQVzz/h, for the isotope's tabulated quadrupole moment Q (Stone, IAEA, INDC(NDS)-0833, 2021). A site's number counts its element's sites in the structure's order.", "Our tests had no ²H. Where water or a CH₃, NH₃ or NH₄ group turns, a measured coupling is an average, and can be far smaller.", "The remaining notes are on the crystal's structure and ground state.", "In a crystal of molecules, the gap in r²SCAN+rVV10 was typically 35 to 45% narrower than by G₀W₀ in our tests."], "caution": "Some of these results are doubtful; see the notes after them.", "structure": {"cell": {"a": 9.954, "b": 6.865, "c": 11.902, "beta": 108.58}, "sites": [["C", "2a", -0.0115, 0.0091, 0.078], ["C", "2a", 0.009, 0.0234, 0.8789], ["C", "2a", 0.036, 0.8363, 0.6293], ["C", "2a", 0.0712, 0.5173, 0.0437], ["C", "2a", 0.0931, 0.528, 0.2377], ["C", "2a", 0.1354, 0.0063, 0.122], ["C", "2a", 0.1564, 0.0244, 0.9247], ["C", "2a", 0.225, 0.5237, 0.2237], ["C", "2a", 0.2207, 0.0134, 0.0473], ["C", "2a", 0.3269, 0.4876, 0.8018], ["C", "2a", 0.3673, 0.5176, 0.3066], ["C", "2a", 0.362, 0, 0.5351], ["C", "2a", 0.3766, 0.0073, 0.0979], ["C", "2a", 0.3801, 0.0733, 0.6473], ["C", "2a", 0.3933, 0.4182, 0.916], ["C", "2a", 0.3915, 0.4425, 0.4209], ["C", "2a", 0.4084, 0.5691, 0.7384], ["C", "2a", 0.4453, 0.0793, 0.2118], ["C", "2a", 0.4602, 0.9273, 0.0345], ["C", "2a", 0.4727, 0.9331, 0.4993], ["C", "2a", 0.4833, 0.5802, 0.2731], ["H", "2a", 0.0403, 0.2181, 0.3816], ["H", "2a", 0.0754, 0.5004, 0.8637], ["H", "2a", 0.0738, 0.8413, 0.553], ["H", "2a", 0.1231, 0.8209, 0.7119], ["H", "2a", 0.1854, 0.993, 0.2169], ["H", "2a", 0.22, 0.0382, 0.8664], ["H", "2a", 0.2135, 0.4716, 0.7607], ["H", "2a", 0.2893, 0.1254, 0.6702], ["H", "2a", 0.3042, 0.3868, 0.4471], ["H", "2a", 0.3314, 0.3541, 0.9665], ["H", "2a", 0.3582, 0.6235, 0.6492], ["H", "2a", 0.3836, 0.1446, 0.262], ["H", "2a", 0.4106, 0.8652, 0.9472], ["H", "2a", 0.4529, 0.8737, 0.4113], ["H", "2a", 0.4661, 0.6369, 0.1847], ["O", "2a", 0.0595, 0.2192, 0.656], ["O", "2a", 0.2128, 0.5179, 0.1058], ["S", "2a", 0.053, 0.5651, 0.3701], ["F", "2a", 0.2297, -0.0073, 0.4559]], "relaxed_in": "r²SCAN+rVV10", "starting_structure": "a measured one from the Crystallography Open Database"}, "values": {"sites": {"C1": {"Vzz_1e21_V_per_m2": 2.37, "asymmetry": 0.25}, "C2": {"Vzz_1e21_V_per_m2": 2.0, "asymmetry": 0.64}, "C3": {"Vzz_1e21_V_per_m2": 2.15, "asymmetry": 0.16}, "C4": {"Vzz_1e21_V_per_m2": -3.54, "asymmetry": 0.69}, "C5": {"Vzz_1e21_V_per_m2": 0.98, "asymmetry": 0.74}, "C6": {"Vzz_1e21_V_per_m2": 2.45, "asymmetry": 0.07}, "C7": {"Vzz_1e21_V_per_m2": 2.24, "asymmetry": 0.16}, "C8": {"Vzz_1e21_V_per_m2": -3.29, "asymmetry": 0.59}, "C9": {"Vzz_1e21_V_per_m2": 2.43, "asymmetry": 0.29}, "C10": {"Vzz_1e21_V_per_m2": 3.06, "asymmetry": 0.06}, "C11": {"Vzz_1e21_V_per_m2": 1.85, "asymmetry": 0.76}, "C12": {"Vzz_1e21_V_per_m2": -4.57, "asymmetry": 0.81}, "C13": {"Vzz_1e21_V_per_m2": 2.67, "asymmetry": 0.39}, "C14": {"Vzz_1e21_V_per_m2": 2.6, "asymmetry": 0.26}, "C15": {"Vzz_1e21_V_per_m2": 3.19, "asymmetry": 0.05}, "C16": {"Vzz_1e21_V_per_m2": 2.8, "asymmetry": 0.12}, "C17": {"Vzz_1e21_V_per_m2": 2.99, "asymmetry": 0.18}, "C18": {"Vzz_1e21_V_per_m2": 2.75, "asymmetry": 0.15}, "C19": {"Vzz_1e21_V_per_m2": 2.8, "asymmetry": 0.17}, "C20": {"Vzz_1e21_V_per_m2": 2.47, "asymmetry": 0.18}, "C21": {"Vzz_1e21_V_per_m2": 3.12, "asymmetry": 0.2}, "H1": {"Vzz_1e21_V_per_m2": 2.77, "asymmetry": 0.04, "isotope": "2H", "quadrupole_coupling_size_MHz": 0.192, "highest_NQR_line_MHz": 0.146}, "H2": {"Vzz_1e21_V_per_m2": 2.93, "asymmetry": 0.06, "isotope": "2H", "quadrupole_coupling_size_MHz": 0.203, "highest_NQR_line_MHz": 0.155}, "H3": {"Vzz_1e21_V_per_m2": 2.76, "asymmetry": 0.05, "isotope": "2H", "quadrupole_coupling_size_MHz": 0.191, "highest_NQR_line_MHz": 0.145}, "H4": {"Vzz_1e21_V_per_m2": 2.8, "asymmetry": 0.03, "isotope": "2H", "quadrupole_coupling_size_MHz": 0.194, "highest_NQR_line_MHz": 0.147}, "H5": {"Vzz_1e21_V_per_m2": 2.88, "asymmetry": 0.07, "isotope": "2H", "quadrupole_coupling_size_MHz": 0.199, "highest_NQR_line_MHz": 0.153}, "H6": {"Vzz_1e21_V_per_m2": 2.9, "asymmetry": 0.07, "isotope": "2H", "quadrupole_coupling_size_MHz": 0.201, "highest_NQR_line_MHz": 0.154}, "H7": {"Vzz_1e21_V_per_m2": 2.85, "asymmetry": 0.07, "isotope": "2H", "quadrupole_coupling_size_MHz": 0.197, "highest_NQR_line_MHz": 0.151}, "H8": {"Vzz_1e21_V_per_m2": 2.7, "asymmetry": 0.06, "isotope": "2H", "quadrupole_coupling_size_MHz": 0.187, "highest_NQR_line_MHz": 0.143}, "H9": {"Vzz_1e21_V_per_m2": 2.89, "asymmetry": 0.08, "isotope": "2H", "quadrupole_coupling_size_MHz": 0.2, "highest_NQR_line_MHz": 0.154}, "H10": {"Vzz_1e21_V_per_m2": 2.87, "asymmetry": 0.06, "isotope": "2H", "quadrupole_coupling_size_MHz": 0.199, "highest_NQR_line_MHz": 0.152}, "H11": {"Vzz_1e21_V_per_m2": 2.88, "asymmetry": 0.06, "isotope": "2H", "quadrupole_coupling_size_MHz": 0.199, "highest_NQR_line_MHz": 0.152}, "H12": {"Vzz_1e21_V_per_m2": 2.91, "asymmetry": 0.06, "isotope": "2H", "quadrupole_coupling_size_MHz": 0.201, "highest_NQR_line_MHz": 0.154}, "H13": {"Vzz_1e21_V_per_m2": 2.86, "asymmetry": 0.07, "isotope": "2H", "quadrupole_coupling_size_MHz": 0.198, "highest_NQR_line_MHz": 0.151}, "H14": {"Vzz_1e21_V_per_m2": 2.86, "asymmetry": 0.06, "isotope": "2H", "quadrupole_coupling_size_MHz": 0.197, "highest_NQR_line_MHz": 0.151}, "H15": {"Vzz_1e21_V_per_m2": 2.81, "asymmetry": 0.06, "isotope": "2H", "quadrupole_coupling_size_MHz": 0.194, "highest_NQR_line_MHz": 0.149}, "O1": {"Vzz_1e21_V_per_m2": 16.4, "asymmetry": 0.27, "Vzz_axis": "towards a neighbouring S", "isotope": "17O", "quadrupole_coupling_size_MHz": 10.1, "highest_NQR_line_MHz": 3.0}, "O2": {"Vzz_1e21_V_per_m2": 14.5, "asymmetry": 0.33, "Vzz_axis": "at 35° to its shortest bond (to C)", "isotope": "17O", "quadrupole_coupling_size_MHz": 8.99, "highest_NQR_line_MHz": 2.64}, "S": {"Vzz_1e21_V_per_m2": -19.8, "asymmetry": 0.2, "isotope": "33S", "quadrupole_coupling_size_MHz": 33.2, "highest_NQR_line_MHz": 16.7}, "F": {"Vzz_1e21_V_per_m2": 27.0, "asymmetry": 0.19}}}, "ground_state": {"method": "r²SCAN+rVV10", "program": "dft", "energy_above_hull_meV_per_atom": 224, "magnetic_order": "none"}, "notes_on_the_results": {"notes": ["By Löwdin's projections, O1's p orbital along the axis of Vzz holds 1.37 electrons, and the two across it 1.80 each on average; O2's p orbital along the axis of Vzz holds 1.27 electrons, and the two across it 1.68 each on average. These counts move charge from anions to cations, so they compare only between sites with like neighbours, and to about 0.03 electron. In our tests such counts followed large changes of a gradient, but not always those of about 10%.", "Where the asymmetry is near 1, Vzz's sign and axis say little.", "The remaining notes are on the crystal's structure and ground state.", "Its volume ends 5% smaller than in the measured structure from which it began. The calculation leaves out thermal and zero-point expansion."]}, "run_times": {"this_property": ["r²SCAN+rVV10 single point with electric field gradients (80 atoms, 54 k-points): 31 s on 16 vCPUs (AMD EPYC).", "r²SCAN+rVV10 single point (80 atoms, 54 k-points): 49 s on 16 vCPUs (AMD EPYC).", "Together these used 21 vCPU-minutes."]}}